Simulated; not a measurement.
{"series": "Permittivity and gap: anatase TiO₂ with n times 2 Sc for Ti and 1 W for Ti, in the lowest arrangement found, stress-free", "what_changes": "the share", "about": "These values are gathered from the members' own records, and the series may have further members that aren't given here. A pair of members is compared in the methods that have both. The methods disagree on it if two put it in opposite orders, each by more than any stated margin, and it's otherwise too close to tell if one is within that margin. Signs are counted likewise. A percentage is null where the mean size is within the margin. Agreement between methods doesn't show that they're right.", "quantities": [{"quantity": "1000 over the mean static permittivity", "methods_and_checks": [{"for": ["n = 0"], "about": "DFT in VASP at 0 K, in small ordered cells, from structures that the learned potential PET-MAD proposed. Each functional has its own relaxations. A ferroelectric cell's permittivity is that of one frozen domain. So a dopant or strain that makes it more polar can lower it here, and yet raise it at room temperature, by bringing the Curie point nearer. No such permittivity has a check against measurements. Of the checks against measurements that bear on such cells, r²SCAN+rVV10 passed 1 and missed 2, as the members' records say."}, {"for": ["n = 1 in 16 formula units, Ti₁₃Sc₂WO₃₂", "n = 1 in 8 formula units, Ti₅Sc₂WO₁₆"], "about": "DFT in VASP at 0 K, in small ordered cells, from structures that the learned potential PET-MAD proposed. Each functional has its own relaxations. A ferroelectric cell's permittivity is that of one frozen domain. So a dopant or strain that makes it more polar can lower it here, and yet raise it at room temperature, by bringing the Curie point nearer. No such permittivity has a check against measurements. Of the checks against measurements that bear on such cells, r²SCAN+rVV10 passed 1 and missed 3, as the members' records say. It missed the check of changes with doping and alloying. A doped cell is one arrangement in one shape of cell, either of which can decide the sign of a change."}], "members": [{"member": "n = 0", "PBEsol": 19.3, "LDA": 22.4}, {"member": "n = 1 in 16 formula units, Ti₁₃Sc₂WO₃₂", "note": "As the cell repeats, its added Sc and W atoms form endless sheets of sites under 4 Å apart. Its own record lists a doubt.", "PBEsol": 10.5, "LDA": 19.4}, {"member": "n = 1 in 8 formula units, Ti₅Sc₂WO₁₆", "note": "As the cell repeats, its added Sc and W atoms form endless sheets of sites under 4 Å apart. By formal charges, its ions' shifts give a polarisation in µC/cm² of 2.8 in r²SCAN+rVV10, 3.3 in PBEsol and 2.8 in the LDA. Its own record lists a doubt.", "PBEsol": 13.4, "LDA": 19.0}], "agreement": {"margin": 0.4, "all methods": {"on_each_member's_sign": {"agree": 3, "disagree": 0}, "on_each_pair's_order": {"agree": 2, "disagree": 0, "too_close_to_tell": 1}}}}, {"quantity": "the permittivity between fields of ±1 MV/cm along the most polarisable axis", "methods_and_checks": [{"for": ["n = 0"], "about": "DFT in VASP at 0 K, in small ordered cells, from structures that the learned potential PET-MAD proposed. Each functional has its own relaxations. Of the checks against measurements that bear on such cells, r²SCAN+rVV10 passed none and missed 1, as the members' records say."}, {"for": ["n = 1 in 16 formula units, Ti₁₃Sc₂WO₃₂", "n = 1 in 8 formula units, Ti₅Sc₂WO₁₆"], "about": "DFT in VASP at 0 K, in small ordered cells, from structures that the learned potential PET-MAD proposed. Each functional has its own relaxations. Of the checks against measurements that bear on such cells, r²SCAN+rVV10 passed none and missed 1, as the members' records say. A doped cell is one arrangement in one shape of cell, either of which can decide the sign of a change."}], "members": [{"member": "n = 0", "PBEsol": 62.6, "LDA": 53.1}, {"member": "n = 1 in 16 formula units, Ti₁₃Sc₂WO₃₂", "note": "As the cell repeats, its added Sc and W atoms form endless sheets of sites under 4 Å apart. Its own record lists a doubt.", "PBEsol": 75.1, "LDA": 58.1}, {"member": "n = 1 in 8 formula units, Ti₅Sc₂WO₁₆", "note": "As the cell repeats, its added Sc and W atoms form endless sheets of sites under 4 Å apart. The field switches it in PBEsol. Its own record lists a doubt.", "PBEsol": 86.0, "LDA": 64.4}], "agreement": {"margin": 1.9, "all methods": {"on_each_member's_sign": {"agree": 3, "disagree": 0}, "on_each_pair's_order": {"agree": 3, "disagree": 0}}}}, {"quantity": "the gap, in eV", "methods_and_checks": [{"for": ["n = 0"], "about": "DFT in VASP at 0 K, in small ordered cells, from structures that the learned potential PET-MAD proposed. Each functional has its own relaxations, but for the hybrids and any G₀W₀, which are on the r²SCAN+rVV10 structures. Of the checks against measurements that bear on such cells, HSE06 passed 1 and missed none, as the members' records say."}, {"for": ["n = 1 in 16 formula units, Ti₁₃Sc₂WO₃₂", "n = 1 in 8 formula units, Ti₅Sc₂WO₁₆"], "about": "DFT in VASP at 0 K, in small ordered cells, from structures that the learned potential PET-MAD proposed. Each functional has its own relaxations, but for the hybrids and any G₀W₀, which are on the r²SCAN+rVV10 structures. Of the checks against measurements that bear on such cells, HSE06 passed 1 and missed none, as the members' records say. A doped cell is one arrangement in one shape of cell, either of which can decide the sign of a change."}], "members": [{"member": "n = 0", "PBEsol": 2.14, "LDA": 2.11, "HSE06": 3.69, "dielectric-dependent hybrid": 3.5, "G₀W₀": 3.91}, {"member": "n = 1 in 16 formula units, Ti₁₃Sc₂WO₃₂", "note": "As the cell repeats, its added Sc and W atoms form endless sheets of sites under 4 Å apart. Its own record lists a doubt.", "PBEsol": 2.15, "LDA": 2.12, "HSE06": 3.68, "dielectric-dependent hybrid": 3.59}, {"member": "n = 1 in 8 formula units, Ti₅Sc₂WO₁₆", "note": "As the cell repeats, its added Sc and W atoms form endless sheets of sites under 4 Å apart. Its own record lists a doubt.", "PBEsol": 2.16, "LDA": 2.13, "HSE06": 3.68, "dielectric-dependent hybrid": 3.69}], "agreement": {"margin": 0.02, "all methods": {"on_each_member's_sign": {"agree": 3, "disagree": 0}, "on_each_pair's_order": {"agree": 0, "disagree": 0, "too_close_to_tell": 3}}}}]}